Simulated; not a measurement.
{"formula": "Cr5Ni5Rh2", "space_group": "C2/m", "property": "relaxed structure and formation energy", "method": {"name": "r²SCAN", "program": "dft", "known_error": "On magnetic metals in our tests, it missed measured formation enthalpies by 0.08 eV per atom and volumes by 2% on average. Its competing phases and elements may have used any of our builds. Put on one zero, their energies agreed within 0.13 meV per atom in nine of ten, but about one magnetic run in fifty ended in another state."}, "notes": ["A learned potential took the relaxation's first steps, and DFT finished it. No distortion of lower symmetry was looked for, except any that an order of spins or orbitals brings, so the crystal may be unstable against one.", "The hull is built from a list of measured and predicted phases of these elements, in the same method. Most of those were relaxed by a learned potential and then loosely by DFT, which in a few left the potential's cell as it was.", "In our tests the cohesive energies of 22 transition metals missed by 0.4 eV per atom on average, and a compound carries its elements' errors in proportion.", "The states at the Fermi level are averaged over about 0.1 eV.", "A label such as Cr1 counts that element's sites, in the structure's order.", "The formation energy is relative to antiferromagnetic bcc Cr, ferromagnetic fcc Ni and fcc Rh.", "Our list of phases has no other structure of this formula, so none was compared.", "r²SCAN puts the magnetic metals Cr, Fe and Co too low in energy beside many of their compounds, so one that has been made can seem unstable, most of all where that element is among its competing phases. In our tests, the formation energies of CoSb, Co₂P, Zr₂Co, HfCo₂, FeGe, FeSi and Cr₃Si lay about 0.1 to 0.2 eV per atom above measured ones, but those of Pt's alloys with Cr or Fe (CrPt₃, FePt, FePt₃ and Fe₃Pt) lay about as far below.", "r²SCAN can give a metal moments that are too large, or that the real one lacks, and can choose the wrong order.", "r²SCAN's large moments on Cr made several metals' volumes over 5% too large in our tests."], "structure": {"cell": {"a": 10.92, "b": 3.679, "c": 8.097, "beta": 116.54}, "sites": [["Cr", "2a", 0, 0, 0], ["Cr", "4i", 0.081, 0, 0.7542], ["Cr", "4i", 0.246, 0, 0.2461], ["Ni", "2d", 0, 0.5, 0.5], ["Ni", "4i", 0.3323, 0, 0.0002], ["Ni", "4i", 0.4212, 0, 0.7567], ["Rh", "4i", 0.1631, 0, 0.4992]], "relaxed_in": "r²SCAN", "before_relaxation": {"source": "a calculated one from the Alexandria database", "space_group": "C2/m", "cell": {"a": 10.962, "b": 3.724, "c": 7.936, "beta": 117.19}, "sites": [["Cr", "2a", 0, 0, 0], ["Cr", "4i", 0.0779, 0, 0.7574], ["Cr", "4i", 0.2421, 0, 0.2414], ["Ni", "2d", 0, 0.5, 0.5], ["Ni", "4i", 0.3317, 0, 0.0009], ["Ni", "4i", 0.423, 0, 0.7592], ["Rh", "4i", 0.1639, 0, 0.5062]]}}, "values": {"formation_energy_eV_per_atom": 0.019, "energy_above_hull_meV_per_atom": 69, "cohesive_energy_eV_per_atom": 4.28, "band_gap_eV": 0.0, "states_at_fermi_level_per_eV_per_atom": 1.13, "unenhanced_sommerfeld_coefficient_mJ_per_K2_per_mol_of_atoms": 2.67, "density_g_per_cm3": 8.67, "volume_Å3_per_atom": 12.12, "magnetic_order": "antiferromagnetic", "kind_of_order_is_decided_in_this_method": true, "net_moment_μB_per_formula_unit": 0.0, "dimensions_of_bonding": 3, "is_polar": false, "nearest_neighbours_Å": {"Cr–Cr": 2.51, "Ni–Ni": 2.53, "Cr–Rh": 2.54, "Ni–Rh": 2.56}, "neighbours": {"Cr1": "4 Cr (2 at 2.51 and 2 at 2.53 Å) and 8 Ni (4 at 2.55 and 4 at 2.60 Å) [cuboctahedron]", "Cr2": "3 Cr (1 at 2.51 and 2 at 2.64 Å), 2 Rh at 2.54 and 2.59 Å and 7 Ni at 2.54 to 2.60 Å [cuboctahedron]", "Cr3": "3 Cr (1 at 2.53 and 2 at 2.64 Å), 6 Ni (3 at 2.56, 2 at 2.58 and 1 at 2.61 Å) and 3 Rh (1 at 2.58 and 2 at 2.61 Å) [cuboctahedron]", "Ni1": "4 Rh at 2.56 Å, 2 Ni at 2.58 Å and 6 Cr (4 at 2.60 and 2 at 2.61 Å) [cuboctahedron]", "Ni2": "4 Ni (1 at 2.53, 1 at 2.56 and 2 at 2.57 Å) and 8 Cr (5 at 2.56, 1 at 2.57 and 2 at 2.60 Å) [cuboctahedron]", "Ni3": "3 Ni (1 at 2.53, 1 at 2.56 and 1 at 2.58 Å), 6 Cr (2 at 2.54, 2 at 2.55 and 2 at 2.58 Å) and 3 Rh (2 at 2.61 and 1 at 2.65 Å) [cuboctahedron]", "Rh": "5 Cr at 2.54 to 2.61 Å, 5 Ni (2 at 2.56, 2 at 2.61 and 1 at 2.65 Å) and 2 Rh at 2.64 Å [cuboctahedron]"}, "lowest_mixture_of_other_formulas": [{"formula": "Ni", "share_of_atoms": 0.417}, {"formula": "CrRh", "space_group": "P4/mmm", "share_of_atoms": 0.333, "formation_energy_eV_per_atom": -0.15, "structure_is_by_analogy": true}, {"formula": "Cr", "share_of_atoms": 0.25}], "energy_above_that_mixture_meV_per_atom": 69}, "run_times": {"relaxation_and_ground_state": ["The learned potential PET-OMat, first guess at the structure, which DFT may not use (12 atoms): 12 s on 4 vCPUs (AMD EPYC).", "r²SCAN single point (12 atoms, 81 k-points, spin-polarised): 1.8 min on 16 vCPUs (Intel Xeon).", "r²SCAN relaxation, 6 runs (spin-polarised): from 45 s (12 atoms, 288 k-points, 7 steps) to 3.5 min (24 atoms, 140 k-points, 6 steps) on 16 vCPUs (Intel Xeon), summing to 9.9 min.", "r²SCAN single point (12 atoms, 240 k-points, light settings): 16 s on 4 vCPUs (Intel Xeon).", "r²SCAN single point, 38 runs (spin-polarised): from 6 s (12 atoms, 240 k-points, light settings) to 2.7 min (12 atoms, 735 k-points) on 16 vCPUs, summing to 24 min.", "r²SCAN single point with band energies (24 atoms, 320 k-points, bands at 232 k-points, spin-polarised): 3.4 min on 16 vCPUs (Intel Xeon).", "Together these used 11 vCPU-hours."]}}